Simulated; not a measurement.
{"formula": "ScTa5C6", "space_group": "C2/m", "property": "orbital make-up of the electronic states", "method": {"name": "r²SCAN, with Löwdin's projections of the states", "program": "our DFT code", "known_error": "In our tests on 61 crystals, our DFT code and VASP agreed within 0.05 eV on a centre and 1 point on a share nine times in ten, but another choice of orbitals often changes a share by 10 to 60% of itself, and typically moves a centre by 0.1 eV, or by 0.3 for an early metal's d and 0.7 for a metal's p."}, "notes": ["Our DFT code projects the states on free atoms' orbitals, made orthogonal by Löwdin's method, and our own script averages over energy, so counts and shares are approximate.", "A shell's centre is the mean energy of the middle 80% of its filled states, over all its element's atoms, and its marks are the means around their 10% and 90% points. Its count includes its share of the bonds, so a formally empty shell has one too.", "Energies are from the Fermi level, and states are counted down to −17 eV. A shell may have gaps between its marks, so its centre is a mean and needn't be a level. Weight in a distant band can pull a mark far out, and the centre too.", "Densities of states are of both spins, and are converged to about 5%, except beside narrow peaks and in dips. Those at the Fermi level are averaged over about 0.1 eV, so beside a steep edge they take in its tail.", "The rest of the states lies in shells that aren't named, such as most elements' outer s, or in no orbital, as between the atoms. Most metals' empty p shells aren't projected on, so their neighbours' counts and shares take in part of that weight.", "The d shell of Sc is wide enough to take in part of the neighbours' states, so its weight in the filled states and at the Fermi level can be too high.", "These states are calculated without spin–orbit coupling, which would split Ta 5d."], "structure": {"cell": {"a": 5.483, "b": 9.494, "c": 5.488, "beta": 109.48}, "sites": [["Sc", "2a", 0, 0, 0], ["Ta", "2d", 0, 0.5, 0.5], ["Ta", "4g", 0, 0.334, 0], ["Ta", "4h", 0, 0.1633, 0.5], ["C", "4i", 0.2529, 0, 0.7495], ["C", "8j", 0.2467, 0.3316, 0.7452]], "relaxed_in": "r²SCAN", "starting_structure": "a calculated one from the Alexandria database"}, "values": {"filled_shells": {"Sc 3d": {"electrons_per_atom": 1.9, "centre_eV": null, "lower_mark_eV": null, "upper_mark_eV": -1.6}, "Ta 5d": {"electrons_per_atom": 3.6, "centre_eV": null, "lower_mark_eV": null, "upper_mark_eV": -1.4}, "C 2p": {"electrons_per_atom": 3.4, "centre_eV": -4.49, "lower_mark_eV": -6.7, "upper_mark_eV": -2.0}}, "states_at_the_fermi_level_per_eV_per_atom": 0.26, "mean_states_per_eV_per_atom_in_ranges_from_the_fermi_level": {"−1.5 to 0 eV": 0.21, "−0.3 to 0 eV": 0.24, "0 to 0.3 eV": 0.26, "0 to 1.5 eV": 0.32}, "shares_at_the_fermi_level_percent": {"Ta 5d": 62, "C 2p": 28, "Sc 3d": 5, "the rest": 5}, "states_at_the_fermi_level_per_eV_per_atom_of_its_element": {"Sc 3d": 0.16, "Ta 5d": 0.38, "C 2p": 0.14}}, "ground_state": {"method": "r²SCAN", "program": "our DFT code", "energy_above_hull_meV_per_atom": 0, "magnetic_order": "none"}, "notes_on_the_results": {"notes": ["Part of Sc 3d lies far down, among the s bands, which pull its lower mark down to −10.6 eV, and can pull its centre too, which comes out at −4.33 eV, so neither is given as a value.", "Part of Ta 5d lies far down, among the s bands, which pull its lower mark down to −11.0 eV, and can pull its centre too, which comes out at −5.00 eV, so neither is given as a value.", "Within 1.5 eV of the Fermi level the density of states, per eV and atom and averaged over about 0.1 eV, is highest (0.42) at the upper end of that range. Within 1.5 eV of the Fermi level it is lowest (0.14) at the lower end of that range."]}, "run_times": {"this_property": ["Our DFT code, r²SCAN single point with density of states (12 atoms, 448 k-points, 2,925-point k-mesh for the density of states): 43 s on 16 vCPUs (AMD EPYC)."]}}